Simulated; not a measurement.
{"formula": "NaBi", "space_group": "P4/mmm", "property": "plasma frequency and Fermi velocity", "method": {"name": "r²SCAN+rVV10", "program": "The DFT code and BoltzTraP2 26.3.1", "known_error": "In our tests on 28 metals, its plasma frequencies missed the measured ones by 13% in the median and were mostly too high, most of all in the magnets Fe and FeSn, at 1.7 and 2.6 times the measured."}, "notes": ["BoltzTraP2 interpolated the bands from 320 irreducible k-points. The sums over the Fermi surface are at 300 K, without spin–orbit coupling. The plasma frequency is Drude's, unscreened. All electrons are taken to have one mean free path λ, which isn't calculated. Correlations that make electrons heavier are left out."], "caution": "The crystal's structure or ground state is in some doubt; see the notes after the results.", "values": {"plasma_frequency_eV": 7.76, "rms_fermi_velocity_1e5_m_per_s": 14.1, "resistivity_times_mean_free_path_1e-16_ohm_m2": 12.5, "lowest_plasma_frequency_eV": 3.52, "highest_plasma_frequency_eV": 9.17, "resistivity_times_mean_free_path_along_best_axis_1e-16_ohm_m2": 9.44, "resistivity_times_mean_free_path_along_worst_axis_1e-16_ohm_m2": 34.6}, "structure": {"cell": {"a": 3.388, "c": 4.833}, "sites": [["Na", "1a", 0, 0, 0], ["Bi", "1d", 0.5, 0.5, 0.5]], "relaxed_in": "r²SCAN+rVV10", "starting_structure": "a calculated one from the Materials Project"}, "ground_state": {"method": "r²SCAN+rVV10", "program": "dft", "energy_above_hull_meV_per_atom": 0, "magnetic_order": "none"}, "notes_on_the_results": {"notes": ["The plasma frequency is 9.17 eV in the ab plane and 3.52 along c, with a root mean square of 7.76. On their own k-mesh, these sums have 0.32 states per eV and atom at the Fermi level.", "The resistivity times λ is 9.44 × 10⁻¹⁶ Ω m² in the ab plane and 34.6 along c, with a harmonic mean of 12.5.", "The remaining notes are on the crystal's structure and ground state.", "Learned potentials relaxed some other structures of this formula and put them higher, and DFT didn't calculate them, so one may still be lower."]}, "run_times": {"this_property": ["r²SCAN+rVV10 single point with band energies, 3 runs (2 atoms, 768 k-points): from 6 s (bands at 135 k-points) to 10 s (bands at 320 k-points) on 4 vCPUs (AMD EPYC), summing to 23 s.", "BoltzTraP2, band interpolation and Boltzmann transport, 2 runs (2 atoms, 2 bands): 8 s (135 irreducible k-points) and 9 s (320 irreducible k-points) on 4 vCPUs (AMD EPYC).", "Together these used 2.7 vCPU-minutes."]}}